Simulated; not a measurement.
{"formula": "LaCoSb", "space_group": "Cmcm", "property": "electric field gradients and quadrupole couplings", "method": {"name": "r²SCAN", "program": "dft", "known_error": "In our tests on 74 crystals, none a known magnet or with a U, 83 quadrupole couplings lay typically 10% from the measured ones, but small ones can be far off, and in four salts with nearly degenerate d orbitals Fe's Mössbauer splittings were mostly 1.6 to 3 times too large."}, "notes": ["The gradients are for atoms at rest. Vzz is the tensor's principal value of largest size. A coupling is the size of eQVzz/h, for the isotope's tabulated quadrupole moment Q (Stone, IAEA, INDC(NDS)-0833, 2021).", "Spin–orbit coupling is left out, which can move the gradients at and beside Sb. In our tests it moved some heavy elements' by next to nothing, and Bi's in Bi₂Se₃ by over half.", "The gradients are those of the magnetic state, whose order, uneven filling of the orbitals or slight distortion can give a site a gradient or an asymmetry that the structure's symmetry forbids. Where it makes a site's atoms differ, the largest is given. An NQR line leaves out the hyperfine field of that order, which would split it.", "The remaining notes are on the crystal's structure and ground state.", "r²SCAN can give a metal moments that are too large, or that the real one lacks, and can choose the wrong order."], "caution": "Some of these results are doubtful; see the notes after them.", "structure": {"cell": {"a": 4.495, "b": 7.566, "c": 8.665}, "sites": [["La", "4a", 0, 0, 0], ["Co", "4c", 0, 0.3165, 0.25], ["Sb", "4c", 0, 0.6598, 0.25]], "relaxed_in": "r²SCAN", "starting_structure": "a guess, made by putting other elements into a known structure and scaling its cell"}, "values": {"sites": {"La": {"Vzz_1e21_V_per_m2": 4.27, "asymmetry": 0.75, "isotope": "139La", "quadrupole_coupling_size_MHz": 21.3, "highest_NQR_line_MHz": 4.29}, "Co": {"Vzz_1e21_V_per_m2": 5.33, "asymmetry": 0.39, "isotope": "59Co", "quadrupole_coupling_size_MHz": 54.1, "highest_NQR_line_MHz": 11.4}, "Sb": {"Vzz_1e21_V_per_m2": 1.14, "asymmetry": 0.7, "Vzz_axis": "along a", "isotope": "121Sb", "quadrupole_coupling_size_MHz": 15.0, "highest_NQR_line_MHz": 4.17}}}, "ground_state": {"method": "r²SCAN", "program": "dft", "energy_above_hull_meV_per_atom": 362, "magnetic_order": "antiferromagnetic", "kind_of_order_is_decided_in_this_method": false}, "notes_on_the_results": {"notes": ["By Löwdin's projections, Sb's p orbital along the axis of Vzz holds 1.27 electrons, and the two across it 1.32 each on average. These counts move charge from anions to cations, so they compare only between sites with like neighbours, and to about 0.03 electron. In our tests an imbalance of under 0.2 electron followed the gradient poorly.", "At La and Co, a coarser mesh of k-points may change the gradient by up to a quarter, or by 0.04 × 10²¹ V/m² where it is small.", "The remaining notes are on the crystal's structure and ground state.", "The crystal's relaxation began in space group Pnma with 12 atoms in the primitive cell, and ended within 0.03 Å of the higher symmetry of space group Cmcm.", "Started from a learned potential's guess instead, DFT relaxes the crystal into another form, with space group Pnma and 22.77 Å³ per atom, which is 11 meV per atom lower, and which the energy above the hull doesn't count."]}, "run_times": {"this_property": ["r²SCAN single point with electric field gradients, 2 runs (12 atoms, spin-polarised): 1.8 min (320 k-points) and 2.8 min (600 k-points) on 16 vCPUs (AMD EPYC).", "r²SCAN single point (12 atoms, 320 k-points, spin-polarised): 2.2 min on 16 vCPUs (AMD EPYC).", "Together these used 1.8 vCPU-hours."]}}